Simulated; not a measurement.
{"formula": "Cs2TeBr6", "space_group": "Fm-3m", "property": "relaxed structure and ground state", "method": {"name": "r²SCAN+D4", "program": "dft", "in_general": "The crystal is relaxed with density functional theory in a plane-wave PAW code, using r²SCAN+D4, with spin. That is r²SCAN, a meta-GGA functional, with the D4 correction for dispersion forces. DFT starts from a learned potential's guess (PET-MAD or PET-OMat) where that lies near the starting structure, and from the starting structure too where the guess goes far. A few collinear magnetic orders are tried wherever a moment survives, and the relaxation keeps the starting symmetry unless such an order lowers it. All this is at 0 K, for perfectly ordered crystals, without zero-point energy, spin–orbit coupling or a Hubbard U. D4 adds an attraction between pairs of atoms, whose strength goes by their elements, their numbers of neighbours and their estimated charges, and a term for triples. For many elements the pairs' strength can change abruptly with the number of neighbours, which put steps of up to 40 meV per atom in the energies of their measured crystals as we scaled the cells. Such steps turned up with Be, Na, Mg, K, Ca, Cr, Mn, Fe, Co, Ni, Rb, Sr, Tc, Ru, Pd, In, Sn, Cs, Ba, Eu, Re, Os, Tl and Pb, though seldom with some of them. Smaller ones, of up to about 7 meV per atom, also turned up with some of the other elements, most often Mo and W."}, "notes": ["The dispersion term of r²SCAN+D4 can change abruptly with an atom's number of neighbours. As we scaled measured crystals' cells, this put steps of up to 5 meV per atom in the energies of some with Cs. We didn't check this crystal or its elements' references for such a step. One could make its cell and energy wrong."], "values": {"volume_Å3_per_atom": 36.7, "density_g_per_cm3": 4.39, "formation_energy_eV_per_atom": -1.239, "band_gap_eV": 2.19, "least_direct_gap_eV": 2.44, "magnetic_order": "none"}, "structure": {"cell": {"a": 10.973}, "sites": [["Cs", "8c", 0.25, 0.25, 0.25], ["Te", "4a", 0, 0, 0], ["Br", "24e", 0.2479, 0, 0]], "relaxed_in": "r²SCAN+D4", "starting_structure": "a measured one from the Crystallography Open Database", "before_relaxation": {"space_group": "Fm-3m", "cell": {"a": 10.873}, "sites": [["Cs", "8c", 0.25, 0.25, 0.25], ["Te", "4a", 0, 0, 0], ["Br", "24e", 0.2486, 0, 0]]}}, "measured": ["Measured at an unlisted temperature: a = 10.873 Å (Zeitschrift für Naturforschung B 42, 1273, 1987; COD 7222860). The relaxed volume is 2.8% larger. In the measured cell, the relaxed fractional coordinates put every atom within 0.01 Å of its measured place."], "notes_on_the_results": {"notes": ["Relaxed Cs₂TeBr₆: space group Fm-3m, 9 atoms in the primitive cell, 36.70 Å³ per atom, 4.39 g/cm³", "Neighbours: Cs has 12 Br at 3.88 Å [CsBr₁₂ cuboctahedron]. Te has 6 Br at 2.72 Å [TeBr₆ octahedron]. Br has 1 Te at 2.72 Å and 4 Cs at 3.88 Å.", "Formation energy: −1.239 eV per atom, from bcc Cs (space group Im-3m), trigonal Te (space group P3_121) and solid Br₂ (space group Cmce).", "Magnetism: no moments survive from a start with parallel spins.", "Band gap (r²SCAN+D4): 2.19 eV, indirect, from W to L. The least direct gap is 2.44 eV, at L."]}, "run_times": {"this_calculation": ["r²SCAN+D4 single point (9 atoms, 3×3×3 k-mesh, spin-polarised): 21 s on 4 vCPUs (Intel Xeon).", "r²SCAN+D4 relaxation, 2 runs (9 atoms): 13 s (5×5×5 k-mesh, 2 steps) and 27 s (3×3×3 k-mesh, 5 steps) on 4 vCPUs (Intel Xeon).", "r²SCAN+D4 single point with band energies, 2 runs (9 atoms, 3×3×3 k-mesh): 11 s (bands at 13 k-points) and 15 s (bands at 22 k-points) on 4 vCPUs (Intel Xeon).", "Together these used 5.8 vCPU-minutes."]}}